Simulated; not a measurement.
{"formula": "Ba3Zn4", "space_group": "Cmcm", "property": "optical response and colour of a metal", "method": {"name": "r²SCAN", "program": "dft", "known_error": "In our tests on 21 metals, its reflectance near 633 nm missed the measured one by 4 percentage points in the median, but by 19 to 28 in copper, TiN and AuAl₂, and in an earlier test by 38 in VN."}, "notes": ["The spectrum is that of independent particles, without local fields or spin–orbit coupling. The free electrons' damping isn't calculated, but taken as 0.1 eV. The transitions between bands are smeared by 0.1 eV, and their lifetimes, which would smooth peaks and dips, are left out.", "A reflectance is a flat surface's at normal incidence, and the colour is that of its mirror reflection in daylight. They and ε are means over polarisations. The film is free-standing and has that mean ε, and the sunlight is AM1.5G. The sphere is far smaller than the wavelength, and a value for a range is a mean over photon energy.", "The lowest plasmon is taken as the first energy at which ε₁ rises through zero with an ε₂ under 2, or under 5 if that zero is sharp. The strongest peak of energy loss can lie far higher. Over 8 eV ε₁ often grazes zero, so the plasmon can be many eV wide, and another zero could have counted. Its energy hasn't been tested against measurement."], "values": {"unscreened_plasma_energy_of_free_electrons_eV": 2.41, "least_unscreened_plasma_energy_over_polarisations_eV": 2.16, "polarisation_of_plasmon_and_onset": "along a", "lowest_plasmon_eV": 9.34, "interband_onset_eV": null, "reflectance_percent": {"450 nm": 48, "550 nm": 58, "633 nm": 64, "650 nm": 64}, "permittivity_at_633_nm": {"ε1": -9.2, "ε2": 14}, "interband_ε2": {"0.5 eV": 63, "0.75 eV": 52, "1 eV": 39, "1.25 eV": 29, "1.5 eV": 21, "2 eV": 13, "3 eV": 7.4, "5 eV": 3.7}, "plasmonic_quality_−ε1/ε2_at_633_nm": 0.67, "colour_CIELAB": {"L*": 81, "a*": 1, "b*": 10, "C*": 10}, "sunlight_absorbed_by_an_opaque_piece_percent": 38, "daylight_through_a_10_nm_film_percent": 38, "width_of_hyperbolic_range_eV": 0.0, "absorption_of_a_small_sphere_in_water_um2_per_um3": {"400 to 700 nm": 28, "700 to 1350 nm": 5.5}, "mean_interband_ε2_from_800_to_2500_nm": 39}, "structure": {"cell": {"a": 4.555, "b": 12.241, "c": 15.533}, "sites": [["Ba", "4c", 0, 0.0159, 0.25], ["Ba", "8f", 0, 0.2577, 0.6023], ["Zn", "4a", 0, 0, 0], ["Zn", "4c", 0, 0.3161, 0.25], ["Zn", "8f", 0, 0.4515, 0.073]], "relaxed_in": "r²SCAN", "starting_structure": "a calculated one from the Alexandria database"}, "ground_state": {"method": "r²SCAN", "program": "dft", "energy_above_hull_meV_per_atom": 36, "magnetic_order": "none"}, "notes_on_the_results": {"notes": ["The free electrons' plasma energy is 2.41 eV (2.8 along a, 2.2 along b and 2.2 along c). The plasmon is given for light polarised along a, where the crystal conducts best. With the transitions between bands, the lowest plasmon lies at 9.34 eV, where that polarisation's ε₁ rises through zero and ε₂, with the free electrons' part, is 0.45.", "For light polarised along a, the ε₂ of the transitions between bands is already over 1 at 0.3 eV, the lowest energy that is looked at, so no onset is given. A clear window, in which it stays under 1 just above the plasmon, is looked for only where the plasmon lies under 5 eV.", "At 633 nm, depending on the polarisation, it reflects 64% along a, 62% along b and 67% along c, a contrast of 5 points.", "The absorption of a small sphere of it in water has no strong, clear peak between 0.5 and 5 eV, but rises to 118 μm² per μm³ by 5 eV. The sphere's plasmon needs ε₁ near −3.5 and a small ε₂.", "From 0.3 eV, the lowest energy that is looked at, to 1.00 eV, ε₁ is negative for one polarisation and positive for another. But to count as hyperbolic it has to be larger in size than ε₂ in both, and no such range is 0.05 eV wide. Within that stretch it comes nearest at 0.62 eV, where ε is −11 + 64i along a, −0.97 + 61i along b and 9.2 + 54i along c."]}, "run_times": {"this_property": ["r²SCAN single point with independent-particle optics (14 atoms, 180 k-points, 226 bands, k·p interpolation between the k-points): 88 s on 16 vCPUs (AMD EPYC)."]}}